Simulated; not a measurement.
{"formula": "PbTiO3", "space_group": "P4mm", "property": "the gap in a hybrid that is tuned to an exact condition in this crystal", "method": {"name": "an optimally tuned hybrid, starting from the crystal as relaxed in r²SCAN", "program": "Our DFT code; Quantum ESPRESSO 7.5 and the patched development version 8.0dev_s227 for the tuning; Wannier90 4.0.3", "run_in": "an optimally tuned hybrid with spin–orbit coupling", "in_general": "It is a PBE-based variant of Wing et al.'s hybrid (arXiv:2012.03278). Exact exchange has a share 1/ε∞ at long range. At short range it is tuned until removing an electron from a valence Wannier function costs its level's depth. Elements beyond Ni bring spin–orbit coupling. On 16 simple solids' measured cells, ours missed measured gaps by 0.13 eV on average, 0.4 at worst, allowing for omitted zero-point motion. Quantum ESPRESSO gives the energies, Wannier90 the function, pydefect the images' term and our DFT code the bands. Our own scripts find the share and the function's level and spread, and take spin–orbit coupling and off-mesh edges from a simpler hybrid.", "caveats": ["With r²SCAN's permittivity in place of a hybrid's, this version's gaps lay 0.1 eV under the published method's on average in 16 solids, and 0.3 eV under at most."]}, "notes": ["The crystal as relaxed in r²SCAN was calculated, with no atom moved, in a hybrid based on PBE whose share of exact exchange changes smoothly with the distance between electrons, from one value to another, and is half-way at 1.3 Å. That distance, set by a range parameter of 0.2 per bohr, is held fixed. Quantum ESPRESSO and Wannier90 tuned the share, and our DFT code gave the bands.", "The share at short range was tuned on a Wannier function of the topmost isolated valence bands (9 per formula unit), the one whose mean level was highest in a first trial. Its centre is at O, and its spread is 2.00 Å².", "None of the solids behind this hybrid's stated error has an element beyond Ba, so its error here may be larger."], "structure": {"cell": {"a": 3.842, "c": 4.486}, "sites": [["Pb", "1a", 0, 0, 0], ["Ti", "1b", 0.5, 0.5, 0.4515], ["O", "1b", 0.5, 0.5, 0.8397], ["O", "2c", 0.5, 0, 0.3486]], "relaxed_in": "r²SCAN", "starting_structure": "a measured one from the Crystallography Open Database"}, "values": {"band_gap_by_the_optimally_tuned_hybrid_in_eV": 3.18, "excess_of_the_least_direct_gap_over_the_band_gap_by_the_optimally_tuned_hybrid_in_eV": 0.72, "tuned_share_of_exact_exchange_at_short_range_in_%": 19.1, "spread_of_the_Wannier_function_that_it's_tuned_on_in_Å²": 2.0}, "notes_on_the_results": {"notes": ["At long range the share is 16.8%, the inverse of the electronic permittivity, which by perturbation theory in r²SCAN is 5.94, the mean of the principal values 5.73, 6.04 and 6.04.", "In exact theory, taking an electron out of the highest filled level costs just that level's depth. A solid's bands are too spread out to show whether a hybrid obeys this, so it is asked of the function. In a cell of 40 atoms, with 0.43 eV added for the hole's periodic images, taking the electron out cost 0.18 eV more than the depth at a share of 14%, and 0.28 eV less than the depth at a share of 27%. A straight line through those gives the tuned share, 19.1%. An error of a tenth in the images' term would move that by 1.2 points.", "Band gap in the tuned hybrid, with spin–orbit coupling: 3.18 eV, indirect, from a point near k = (0.49, 0, 0) to Z. The least direct gap is 3.90 eV, at a point near k = (0.49, 0, 0). Without the coupling the band gap is 3.20 eV. Here k is in the reciprocal axes of the conventional cell."]}, "run_times": {"this_calculation": ["Our DFT code, r²SCAN DFPT permittivity and Born charges with their ground state (5 atoms, 150 k-points, further k-points of its own for the field's response): 5 s on 4 vCPUs (AMD EPYC).", "pydefect, image-charge correction: 2 s on 4 vCPUs (AMD EPYC).", "Our DFT code, PBE-based global hybrid single point with band energies (5 atoms, 180 k-points, bands at 2 k-points): 16 s on 16 vCPUs (AMD EPYC).", "Our DFT code, range-separated hybrid single point (5 atoms, 180 k-points): 10 s on 16 vCPUs (Intel Xeon).", "Our DFT code, r²SCAN+SOC single point with band energies (5 atoms, 5×5×5 k-mesh, with a search for the band edges over many further k-points): 9 s on 4 vCPUs (Intel Xeon).", "Our DFT code, PBE-based global hybrid+SOC single point with band energies (5 atoms, 180 k-points, bands at 2 k-points): 51 s on 16 vCPUs (AMD EPYC)."]}}